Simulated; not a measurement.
{"formula": "Nb2In", "space_group": "I4/mmm", "property": "relaxed structure and formation energy", "method": {"name": "r²SCAN", "program": "dft", "known_error": "On alloys and other crystals with few anions or none in our tests, it missed measured formation enthalpies by 0.05 eV per atom and volumes by 1.5% on average. Its competing phases and elements may have used any of our builds. Put on one zero, their energies agreed within 0.13 meV per atom in nine of ten, but about one magnetic run in fifty ended in another state."}, "notes": ["A learned potential took the relaxation's first steps, and DFT finished it. No distortion of lower symmetry was looked for, except any that an order of spins or orbitals brings, so the crystal may be unstable against one.", "The hull is built from a list of measured and predicted phases of these elements, in the same method. Most of those were relaxed by a learned potential and then loosely by DFT, which in a few left the potential's cell as it was.", "In our tests the cohesive energies of 22 transition metals missed by 0.4 eV per atom on average, and a compound carries its elements' errors in proportion.", "The states at the Fermi level are averaged over about 0.1 eV.", "The formation energy is relative to bcc Nb and tetragonal In."], "structure": {"cell": {"a": 3.498, "c": 9.493}, "sites": [["Nb", "4e", 0, 0, 0.3194], ["In", "2a", 0, 0, 0]], "relaxed_in": "r²SCAN", "before_relaxation": {"source": "a calculated one from the Alexandria database", "space_group": "I4/mmm", "cell": {"a": 3.512, "c": 9.554}, "sites": [["Nb", "4e", 0, 0, 0.3186], ["In", "2a", 0, 0, 0]]}}, "values": {"formation_energy_eV_per_atom": -0.051, "energy_above_hull_meV_per_atom": 43, "cohesive_energy_eV_per_atom": 5.14, "band_gap_eV": 0.0, "states_at_fermi_level_per_eV_per_atom": 0.68, "unenhanced_sommerfeld_coefficient_mJ_per_K2_per_mol_of_atoms": 1.61, "density_g_per_cm3": 8.59, "volume_Å3_per_atom": 19.36, "magnetic_order": "none", "dimensions_of_bonding": 3, "is_polar": false, "nearest_neighbours_Å": {"Nb–Nb": 2.8, "Nb–In": 3.01}, "neighbours": {"Nb": "9 Nb (4 at 2.80, 1 at 3.43 and 4 at 3.50 Å) and 5 In (4 at 3.01 and 1 at 3.03 Å)", "In": "10 Nb (8 at 3.01 and 2 at 3.03 Å) and 4 In at 3.50 Å"}, "lowest_mixture_of_other_formulas": [{"formula": "Nb3In", "space_group": "P4/mmm", "share_of_atoms": 0.821, "formation_energy_eV_per_atom": -0.085, "structure_is_from": "Alexandria"}, {"formula": "Nb2In5", "space_group": "P4/mbm", "share_of_atoms": 0.179, "formation_energy_eV_per_atom": -0.135, "structure_is_by_analogy": true}], "energy_above_that_mixture_meV_per_atom": 43}, "notes_on_the_results": {"notes": ["Another structure of this formula, one built by analogy with a form of Nb₂Al, in space group P4_2/mnm, lies 17 meV per atom below the crystal. That structure has a formation energy of −0.068 eV per atom and 18.9 Å³ per atom, and is listed with 30 atoms in its primitive cell. On its own mesh of k-points, that structure's gap is zero in r²SCAN.", "The relaxed crystal is itself among the listed phases, one from Alexandria.", "No lower state came from starting with parallel or opposed spins. The first, coarse run had moments, which died in the relaxation."]}, "run_times": {"relaxation_and_ground_state": ["The learned potential PET-MAD, first guess at the structure, which DFT may not use (3 atoms): 14 s on 4 vCPUs (AMD EPYC).", "r²SCAN single point, 8 runs: from 3 s (3 atoms, 576 k-points, light settings) to 10 s (3 atoms, 576 k-points, spin-polarised, light settings) on 4 vCPUs, summing to 44 s.", "r²SCAN single point (6 atoms, 288 k-points, spin-polarised, light settings): 5 s on 16 vCPUs (AMD EPYC).", "r²SCAN single point (6 atoms, 288 k-points, spin-polarised, light settings): 2 s on one H100 GPU.", "r²SCAN relaxation, 3 runs (3 atoms): from 12 s to 19 s (both of those: 800 k-points, spin-polarised, 6 steps) on 4 vCPUs, summing to 48 s.", "r²SCAN single point with band energies (3 atoms, 864 k-points, bands at 348 k-points): 9 s on 4 vCPUs (Intel Xeon Platinum 8488C).", "Together these used 9.0 vCPU-minutes and 2 s of an H100."]}}